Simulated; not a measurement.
{"formula": "Zn2Mn3O8", "space_group": "Pmn2_1", "property": "magnetic ground state among collinear orders", "method": {"name": "r²SCAN+U (U = 1.7 eV on Mn)", "program": "dft", "known_error": "On oxides and halides with a U in our tests, it told rightly whether a magnet has a net moment or is an antiferromagnet in 158 of 184, missed measured ordered moments by 0.3 μB on average, and gave an order to 10 of 11 that really have none. Its competing phases and elements may have used any of our builds. Put on one zero, their energies agreed within 0.13 meV per atom in nine of ten, but about one magnetic run in fifty ended in another state."}, "notes": ["The moments are spins alone, and a site's is that within a sphere whose radius is about 0.4 of its atom's shortest bond.", "A label such as Mn1 counts that element's sites, in the structure's order.", "In our tests on oxides, the gap in r²SCAN with a U missed measured ones by 0.5 eV on average, and was about as often too wide as too narrow."], "caution": "Some of these results are doubtful; see the notes after them.", "structure": {"cell": {"a": 5.754, "b": 4.926, "c": 9.307}, "sites": [["Zn", "2a", 0, 0.1661, 0], ["Zn", "2a", 0, 0.1698, 0.3922], ["Mn", "2a", 0, 0.8267, 0.6797], ["Mn", "4b", 0.2412, 0.6629, 0.1812], ["O", "2a", 0, 0.1611, 0.7877], ["O", "2a", 0, 0.4973, 0.5745], ["O", "2a", 0, 0.5372, 0.0676], ["O", "2a", 0, 0.8067, 0.2885], ["O", "4b", 0.221, 0.0196, 0.562], ["O", "4b", 0.2366, 0.6581, 0.7848]], "relaxed_in": "r²SCAN+U (U = 1.7 eV on Mn)", "starting_structure": "a guess, made by putting other elements into another crystal's structure, and relaxing or resizing it with learned potentials"}, "values": {"magnetic_order": "ferromagnetic", "kind_of_order_is_decided_in_this_method": true, "net_moment_μB_per_formula_unit": 9.0, "magnetisation_T": 0.8, "site_moments_μB": {"Mn1": 2.63, "Mn2": 2.59, "O1": -0.03, "O2": -0.04}, "list_of_orders": [{"order": "parallel spins", "energy_meV_per_magnetic_atom": 0}, {"order": "spins opposed in none of the Mn2–Mn2 pairs at 2.78 Å, none of the Mn1–Mn2 pairs at 2.83 Å, none at 2.92 Å and 1/4 at 4.90 Å", "energy_meV_per_magnetic_atom": 1.1}, {"order": "spins opposed in none of the Mn2–Mn2 pairs at 2.78 Å, none of the Mn1–Mn2 pairs at 2.83 Å, none at 2.92 Å and half at 4.90 Å", "energy_meV_per_magnetic_atom": 2.3}, {"order": "spins opposed in all of the Mn2–Mn2 pairs at 2.78 Å, all of the Mn1–Mn2 pairs at 2.83 Å, none at 2.92 Å and 1/4 at 4.90 Å", "energy_meV_per_magnetic_atom": 9.3}]}, "ground_state": {"method": "r²SCAN+U", "program": "dft", "energy_above_hull_meV_per_atom": 0}, "notes_on_the_results": {"notes": ["By their coarse meshes of k-points, the list's energies can be several meV off.", "This is the lowest state found from 25 collinear starts. The list's distances and energies, per Mn, are from rougher runs with fewer k-points, on the structure relaxed from parallel spins. With the full k-points, and relaxed only where that promised a gain, the best other state lies 1.1 meV per Mn higher. The list leaves out further states, from +4.7 up."]}}